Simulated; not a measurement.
{"formula": "NaPb2MoF8", "space_group": "P2/m", "property": "band gap", "method": {"name": "HSE06, without phonons or spin–orbit coupling", "program": "dft", "known_error": "In our one test on a magnet of a 4d or 5d metal HSE06's gap was about 2 eV wider than the measured one, and in 44 magnetic insulators of 3d metals it missed by 0.7 eV on average."}, "notes": ["Whether the gap is direct is judged in the zone of the magnetic cell, which is twice as large as the crystal's primitive cell and folds its bands.", "Spin–orbit coupling, which is left out, may narrow this gap.", "In our tests on 186 insulators with lead, it took 0.3 eV off the gap in the median, and up to 1.4.", "Excitations within a partly filled d shell can absorb light far below this gap.", "An atomic sphere holds only a third to three quarters of a 4d or 5d ion's spin.", "The remaining notes are on the crystal's structure and ground state.", "The gap in r²SCAN+U may be too narrow, but a U on Mo or W can also open a gap in a crystal that is really a metal.", "r²SCAN+U can choose the wrong magnetic order, or give one to a crystal that really has none."], "structure": {"cell": {"a": 4.346, "b": 7.735, "c": 5.638, "beta": 95.47}, "sites": [["Na", "1a", 0, 0, 0], ["Pb", "2l", 0.5, 0.2476, 0.5], ["Mo", "1b", 0, 0.5, 0], ["F", "2m", 0.4288, 0, 0.25], ["F", "2n", 0.4141, 0.5, 0.2115], ["F", "4o", 0.0597, 0.29, 0.7706]], "relaxed_in": "r²SCAN+U (U = 2.7 eV on Mo)", "starting_structure": "a calculated one from the Alexandria database"}, "values": {"band_gap_eV": 3.49, "gap_type": "direct", "least_direct_gap_eV": 3.49, "band_gap_with_spin_orbit_eV": null, "sizes_of_the_largest_moments_within_atomic_spheres_μB": {"Mo": 1.75}}, "ground_state": {"method": "r²SCAN+U", "program": "dft", "energy_above_hull_meV_per_atom": 44, "band_gap_eV": 3.46, "band_gap_with_spin_orbit_eV": 3.18, "magnetic_order": "antiferromagnetic"}, "notes_on_the_results": {"notes": ["HSE06 with spin–orbit coupling isn't set up here for magnets. The change that the coupling makes in r²SCAN+U would leave a gap of 3.21 eV, but what it does to this partly filled shell there needn't hold in HSE06."]}, "run_times": {"this_property": ["HSE06 single point with band energies (24 atoms, 20 k-points, bands at 3 k-points, spin-polarised): 74 s on 16 vCPUs (Intel Xeon).", "PBEsol+U single point (24 atoms, 6 k-points, spin-polarised): 12 s on 4 vCPUs (Intel Xeon).", "HSE06 single point (24 atoms, 20 k-points, spin-polarised): 20 s on 16 vCPUs (AMD EPYC).", "Together these used 26 vCPU-minutes."]}}